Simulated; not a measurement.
{"formula": "BaPd8O16", "space_group": "Pc", "property": "relaxed structure and formation energy", "method": {"name": "r²SCAN", "program": "dft", "known_error": "On oxides and halides in our tests, it missed measured formation enthalpies by 0.07 eV per atom and volumes by 1% on average. Its competing phases and elements may have used any of our builds. Put on one zero, their energies agreed within 0.13 meV per atom in nine of ten, but about one magnetic run in fifty ended in another state."}, "notes": ["A learned potential took the relaxation's first steps, and DFT finished it. No distortion of lower symmetry was looked for, except any that an order of spins or orbitals brings, so the crystal may be unstable against one.", "The hull is built from a list of measured and predicted phases of these elements, in the same method. Most of those were relaxed by a learned potential and then loosely by DFT, which in a few left the potential's cell as it was.", "In our tests the cohesive energies of 22 transition metals missed by 0.4 eV per atom on average, and a compound carries its elements' errors in proportion.", "The states at the Fermi level are averaged over about 0.1 eV.", "A label such as Pd1 counts that element's sites, in the structure's order.", "The formation energy is relative to bcc Ba, fcc Pd (ferromagnetic in r²SCAN, unlike the real metal; the moments lower that metal by about 10 meV per Pd atom) and O₂ molecules.", "Without a U, r²SCAN can turn an insulating oxide or halide with moments into a metal.", "r²SCAN can give a metal moments that are too large, or that the real one lacks, and can choose the wrong order."], "values": {"formation_energy_eV_per_atom": -0.733, "energy_above_hull_meV_per_atom": 0, "cohesive_energy_eV_per_atom": 3.94, "band_gap_eV": 0.0, "states_at_fermi_level_per_eV_per_atom": 0.32, "unenhanced_sommerfeld_coefficient_mJ_per_K2_per_mol_of_atoms": 0.75, "density_g_per_cm3": 6.66, "volume_Å3_per_atom": 12.42, "magnetic_order": "ferromagnetic", "kind_of_order_is_decided_in_this_method": true, "net_moment_μB_per_formula_unit": 2.0, "dimensions_of_bonding": 3, "is_polar": true, "nearest_neighbours_Å": {"Pd–O": 1.97, "Ba–O": 2.91}, "neighbours": {"Ba": "10 O at 2.91 to 2.96 Å", "Pd1, Pd2, Pd3, Pd4, Pd5, Pd6, Pd7 and Pd8": "6 O at 1.97 to 2.10 Å [PdO₆ octahedron, angles 79 to 104°]", "O1, O2, O5, O6, O11, O12, O15 and O16": "3 Pd at 2.02 to 2.10 Å and 1 Ba at 2.91 to 2.96 Å", "O3, O7, O8, O9, O10 and O14": "3 Pd at 1.97 to 2.00 Å", "O4 and O13": "3 Pd at 1.99 to 2.02 Å and 1 Ba at 2.93 Å"}, "shortest_distances_of_other_pairs_Å": {"Pd–Pd": 3.04, "Ba–Pd": 3.56}, "lowest_mixture_of_other_formulas": [{"formula": "Ba3Pd20O40", "space_group": "Cm", "share_of_atoms": 0.84, "formation_energy_eV_per_atom": -0.778, "structure_is_by_analogy": true}, {"formula": "PdO2", "space_group": "Pnnm", "share_of_atoms": 0.16, "formation_energy_eV_per_atom": -0.449, "structure_is_by_analogy": true}], "energy_above_that_mixture_meV_per_atom": -7}, "structure": {"cell": {"a": 9.658, "b": 6.189, "c": 13.927, "beta": 131.74}, "sites": [["Ba", "2a", 0, 0.1283, 0], ["Pd", "2a", 0.1789, 0.1251, 0.3365], ["Pd", "2a", 0.18, 0.3756, 0.8336], ["Pd", "2a", 0.465, 0.3744, 0.6386], ["Pd", "2a", 0.471, 0.1248, 0.1416], ["Pd", "2a", 0.526, 0.1251, 0.8524], ["Pd", "2a", 0.5354, 0.3756, 0.3567], ["Pd", "2a", 0.8139, 0.1259, 0.6588], ["Pd", "2a", 0.814, 0.3751, 0.1611], ["O", "2a", 0.0637, 0.3696, 0.2063], ["O", "2a", 0.0653, 0.1206, 0.7069], ["O", "2a", 0.251, 0.3776, 0.4509], ["O", "2a", 0.2538, 0.1276, 0.953], ["O", "2a", 0.3459, 0.1209, 0.6572], ["O", "2a", 0.3528, 0.3716, 0.1622], ["O", "2a", 0.3993, 0.1266, 0.353], ["O", "2a", 0.4131, 0.3762, 0.8665], ["O", "2a", 0.5736, 0.1264, 0.6169], ["O", "2a", 0.5769, 0.3766, 0.1213], ["O", "2a", 0.652, 0.3654, 0.834], ["O", "2a", 0.6539, 0.1166, 0.3371], ["O", "2a", 0.7401, 0.1259, 0.0419], ["O", "2a", 0.7449, 0.3769, 0.5443], ["O", "2a", 0.9226, 0.1202, 0.2874], ["O", "2a", 0.9275, 0.371, 0.7879]], "relaxed_in": "r²SCAN", "before_relaxation": {"source": "a guess, made by putting other elements into another crystal's structure, and relaxing or resizing it with learned potentials", "space_group": "P2/c", "cell": {"a": 9.565, "b": 6.146, "c": 13.969, "beta": 131.32}, "sites": [["Ba", "2e", 0, 0.1236, 0.25], ["Pd", "4g", 0.1818, 0.1261, 0.5899], ["Pd", "4g", 0.1822, 0.3758, 0.087], ["Pd", "4g", 0.4642, 0.3753, 0.8906], ["Pd", "4g", 0.4718, 0.125, 0.394], ["O", "4g", 0.0724, 0.3708, 0.4621], ["O", "4g", 0.0744, 0.1204, 0.9617], ["O", "4g", 0.2466, 0.3776, 0.7037], ["O", "4g", 0.2511, 0.1272, 0.2057], ["O", "4g", 0.3478, 0.1203, 0.9129], ["O", "4g", 0.3513, 0.37, 0.4155], ["O", "4g", 0.4223, 0.1271, 0.6284], ["O", "4g", 0.4244, 0.3767, 0.1297]]}}, "notes_on_the_results": {"notes": ["The crystal's relaxation began in space group P2/c with 50 atoms in the primitive cell, and didn't keep that symmetry.", "Through its 10 O, Ba shares faces with 2 Pd, edges with 6 Pd, and corners with 12 Pd. Through its 6 O, each Pd shares a face with 0 to 1 Ba, edges with 0 to 2 Ba and 4 Pd, and corners with 0 to 3 Ba and 4 Pd (Pd–O–Pd 123 to 130°).", "Another structure of this formula, one built by analogy with a form of BaMn₈O₁₆, in space group P2/c, is level with the crystal, and has nearly the same volume.", "Its Fermi level lies about 0.3 eV above a gap of about 0.5 eV, with 4 electrons between them for every 50 atoms."]}, "run_times": {"relaxation_and_ground_state": ["The learned potential PET-MAD, first guess at the structure, which DFT may not use (50 atoms): 12 s on 4 vCPUs (Intel Xeon).", "r²SCAN single point, 19 runs: from 15 s (50 atoms, 32 k-points, light settings) to 5.3 min (50 atoms, 144 k-points, spin-polarised) on 16 vCPUs (AMD EPYC), summing to 18 min.", "r²SCAN relaxation, 3 runs (50 atoms, spin-polarised): from 1.8 min (60 k-points, 7 steps) to 28 min (144 k-points, 11 steps) on 16 vCPUs (AMD EPYC), summing to 36 min.", "r²SCAN single point with band energies, 2 runs (50 atoms, 144 k-points, spin-polarised): 5.4 min (bands at 22 k-points) and 9.0 min (bands at 224 k-points) on 16 vCPUs (AMD EPYC).", "Together these used 18 vCPU-hours."]}}